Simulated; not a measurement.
{"formula": "YNi2Ge2", "space_group": "I4/mmm", "property": "surface energy and work function", "of": {"face": "(0 0 1)", "terminations": ["Ge, with 2 Ni at 1.17 Å beneath it as cut", "Y, with Ge at 1.26 Å beneath it as cut"]}, "method": {"name": "r²SCAN on a slab", "program": "dft", "known_error": "In our r²SCAN tests, work functions were 0.2 eV too low on average and up to 0.7 (37 faces of 16 crystals), and five elements' mean surface energies within 21% of measurement; compounds' are untested."}, "notes": ["The slab has no spin, so any moment that Ni would take up at the face is left out.", "The surface stress is rough: in our test on one face of a metal, it went from 0.8 to 1.9 N/m with the mesh and the thickness.", "The cut breaks 24.5 Y–Ge (3.12 Å), 24.5 Y–Ni (3.16 Å) and 6.1 Ge–Ge (2.52 Å) bonds per nm², for the two new faces together.", "The slab's two sides differ, so its energy and stress are their means, and any pair of numbers is in the order of the terminations.", "The slab is bare and stoichiometric. A learned potential (PET-OMat) chose its cut and starting positions, from which r²SCAN relaxed it, with its middle held. A reconstruction may have been missed, and no other thickness was tried."], "values": {"mean_surface_energy_J_per_m2": 1.51, "work_function_eV": [4.58, 2.85], "mean_tensile_surface_stress_averaged_over_directions_N_per_m": 0.3, "outer_atoms_move_out_from_slab_middle_A": [{"Ge": -0.08}, {"Y": -0.4}]}, "structure": {"cell": {"a": 4.042, "c": 9.736}, "sites": [["Y", "2a", 0, 0, 0], ["Ni", "4d", 0, 0.5, 0.25], ["Ge", "4e", 0, 0, 0.3703]], "relaxed_in": "r²SCAN", "starting_structure": "a calculated one from the Materials Project", "slab": {"atoms": 15, "thickness_A": 14.6, "surface_cell": {"a": 4.04, "b": 4.04, "gamma": 90.0}}}, "ground_state": {"method": "r²SCAN", "program": "dft", "energy_above_hull_meV_per_atom": 0, "magnetic_order": "none"}, "run_times": {"this_property": ["The learned potential PET-OMat, first guess at the structure, which DFT may not use (5 atoms): 10 s on 4 vCPUs (AMD EPYC).", "The learned potential PET-OMat, screening and relaxations of candidate slabs, 3 runs (at most 112 atoms): from 30 s (1 face) to 2.0 min (12 faces) on 16 vCPUs (Intel Xeon), summing to 3.0 min.", "r²SCAN relaxation in a fixed cell, 4 runs (cell with vacuum): from 16 s (15 atoms, 81 k-points, 4 steps) to 72 s (40 atoms, 36 k-points, 6 steps) on 16 vCPUs (AMD EPYC), summing to 3.3 min.", "r²SCAN single point, 4 runs: from 26 s (10 atoms, 1,512 k-points) to 73 s (40 atoms, 84 k-points, cell with vacuum) on 16 vCPUs (AMD EPYC), summing to 3.9 min.", "r²SCAN single point, 4 runs: from 28 s (5 atoms, 14×14×14 k-mesh) to 1.9 min (15 atoms, 196 k-points, cell with vacuum) on 4 vCPUs, summing to 4.5 min.", "Together these used 3.0 vCPU-hours.", "These runs were for 4 cuts of its faces together."]}}